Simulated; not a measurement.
{"formula": "Na2BaMg(PO4)2", "space_group": "P-3", "property": "lattice thermal conductivity", "of": {"temperature_K": 300}, "method": {"name": "the phonons' Boltzmann equation with three-phonon, four-phonon and isotope scattering, and wave-like tunnelling between branches, on forces from r²SCAN", "program": "The DFT code, phono3py 4.13 and FourPhonon 1.3, with our own scripts for the force constants", "known_error": "In our test of r²SCAN near 300 K on 44 crystals that are bonded in three dimensions, it lay typically 13% above single crystals' measured values and 50% above polycrystals', and one in ten was off by a factor of 2."}, "notes": ["The conductivity is a mean over directions, for the perfect lattice as it is at 0 K, whether or not that survives to this temperature.", "The force constants were fitted to the forces in 100 randomly displaced supercells, with Born charges found by perturbation theory with r²SCAN.", "The strongest bonds set the cubic forces' share, which says little of a loosely held atom.", "The carriers' medians are weighted by the heat that each mode carries, and that of the free path needn't be the product of the other two. These medians follow whichever modes still carry the heat, so more scattering can raise them.", "Branches are counted from the lowest at each wavevector.", "The phonons' mesh has 567 wavevectors, and a listed mode's share of the heat is that of all its equivalent wavevectors together. The modes nearest Γ also stand for the longer waves that the mesh misses, so their shares, and those of the lowest frequencies, depend on the mesh. The four-phonon rates are sampled at random, so the lifetime and share of a mode that is scattered mostly that way can be far off.", "Tunnelling between branches is in the conductivity, and is left out of the shares of the heat and of the medians.", "An element's sites are numbered in the order in which the structure lists them.", "Wavevectors q are in the reciprocal axes of the conventional cell.", "The remaining notes are on the crystal's structure and ground state.", "The gap in r²SCAN is typically 20 to 30% too narrow, by our tests."], "values": {"conductivity_W_per_m_K": 1.9, "conductivity_by_axis_W_per_m_K": {"a": 2.1, "b": 2.1, "c": 1.7}, "isotopically_pure_conductivity_W_per_m_K": 2.0, "conductivity_in_100_nm_grains_W_per_m_K": 1.7, "conductivity_by_axis_within_one_100_nm_grain_W_per_m_K": {"a": 1.8, "b": 1.8, "c": 1.5}, "frequency_below_which_heat_is_carried_in_100_nm_grains_cm-1": {"50%": 96, "90%": 253}, "percent_of_heat_by_the_lowest_three_branches_in_100_nm_grains": 54, "lattice_thermal_diffusivity_mm2_per_s": 0.8, "isochoric_heat_capacity_MJ_per_m3_K": 2.43, "heat_carriers": {"median_free_path_nm": 4.2, "median_speed_km_per_s": 2.6, "median_lifetime_ps": 1.9, "percent_of_heat_capacity_that_carries_half_the_heat": 1.5}, "frequency_below_which_heat_is_carried_cm-1": {"50%": 65, "90%": 237}, "percent_of_heat_by_frequency_cm-1": {"0 to 50": 32, "50 to 100": 27, "100 to 150": 17, "150 to 200": 9, "200 to 250": 6, "250 to 300": 1, "300 to 350": 2, "350 to 400": 2, "over 400": 4}, "percent_of_heat_by_branch": {"1": 19, "2": 21, "3": 21, "4": 6, "5": 4, "6": 2, "7 to 42": 27}, "modes_that_carry_the_most_heat": [{"branch": 2, "at": "q = (1/9, 0, 0)", "equivalent_wavevectors": 6, "frequency_cm-1": 30, "speed_km_per_s": 3.5, "lifetime_ps": 19, "percent_of_heat": 7.5}, {"branch": 3, "at": "q = (1/9, 0, 0)", "equivalent_wavevectors": 6, "frequency_cm-1": 51, "speed_km_per_s": 5.5, "lifetime_ps": 6.2, "percent_of_heat": 6.0}, {"branch": 1, "at": "q = (1/9, 0, 0)", "equivalent_wavevectors": 6, "frequency_cm-1": 28, "speed_km_per_s": 3.1, "lifetime_ps": 18, "percent_of_heat": 5.5}, {"branch": 3, "at": "q = (1/9, 0, 1/7)", "equivalent_wavevectors": 6, "frequency_cm-1": 61, "speed_km_per_s": 4.4, "lifetime_ps": 4.8, "percent_of_heat": 2.4}, {"branch": 1, "at": "q = (0, 1/9, 1/7)", "equivalent_wavevectors": 6, "frequency_cm-1": 34, "speed_km_per_s": 2.7, "lifetime_ps": 13, "percent_of_heat": 2.4}, {"branch": 1, "at": "q = (1/9, 0, 1/7)", "equivalent_wavevectors": 6, "frequency_cm-1": 37, "speed_km_per_s": 2.9, "lifetime_ps": 11, "percent_of_heat": 2.3}, {"branch": 3, "at": "q = (0, 0, 1/7)", "equivalent_wavevectors": 2, "frequency_cm-1": 40, "speed_km_per_s": 5.8, "lifetime_ps": 6.7, "percent_of_heat": 2.1}, {"branch": 2, "at": "q = (1/9, 1/9, 0)", "equivalent_wavevectors": 6, "frequency_cm-1": 50, "speed_km_per_s": 3.1, "lifetime_ps": 8.4, "percent_of_heat": 1.9}], "heat_capacity_weighted_anharmonic_linewidth_percent_of_frequency": 3.7, "cubic_forces_at_classical_thermal_displacements_percent_of_harmonic": 14, "four_phonon_percent_of_heat_carrying_phonons_scattering": 22, "tunnelling_percent_of_conductivity": 21}, "structure": {"cell": {"a": 5.299, "c": 6.966}, "sites": [["Na", "2d", "1/3", "2/3", 0.3203], ["Ba", "1a", 0, 0, 0], ["Mg", "1b", 0, 0, 0.5], ["P", "2d", "1/3", "2/3", 0.7563], ["O", "2d", "1/3", "2/3", 0.9754], ["O", "6g", 0.1282, 0.3565, 0.678]], "relaxed_in": "r²SCAN", "starting_structure": "a measured one from the Crystallography Open Database"}, "ground_state": {"method": "r²SCAN", "program": "dft", "energy_above_hull_meV_per_atom": 0, "magnetic_order": "none"}, "notes_on_the_results": {"notes": ["The conductivity would be 25% higher without four-phonon scattering, and unchanged in the relaxation-time approximation.", "Our own correction for the longest sound waves, which phono3py's mesh samples poorly, gives 11% of the conductivity.", "The grains' walls are taken to scatter every phonon. The conductivity in grains includes 0.42 W/(m K) of tunnelling, which was calculated again with the walls' scattering added to the modes' widths. The values by axis within one grain include tunnelling.", "Tunnelling isn't calculated again for the mean values without four-phonon scattering and with one isotope of each element, but is held at 0.42 W/(m K).", "By the fitted force constants, the lowest optical mode at Γ is 93 cm⁻¹, moving the atoms mostly perpendicular to c, with 60% of its kinetic energy on Ba and 24% on O (16% on O1); and the lowest mode of the waves that double the cell, at A, is 37 cm⁻¹, moving the atoms mostly perpendicular to c, with 68% of its kinetic energy on Ba and 22% on O (21% on O2). Under 40 cm⁻¹ the fit can be off by tens of cm⁻¹, and can hide a weak instability. A mode can be low because its atoms are heavy, so these shares needn't show which atom is held most loosely.", "A separate calculation of its harmonic spectrum, by frozen waves, found no imaginary mode at its own wavevectors."]}, "run_times": {"this_property": ["Drawing of randomly displaced supercells: 2 s on 4 vCPUs (AMD EPYC).", "r²SCAN single point, 40 runs: from 13 s (56 atoms, 6 k-points) to 22 s (42 atoms, 12 k-points) on 4 vCPUs (AMD EPYC), summing to 11 min.", "r²SCAN single point, 64 runs: from 7 s (56 atoms, 2×2×2 k-mesh) to 14 s (70 atoms, 8 k-points) on 16 vCPUs (AMD EPYC), summing to 9.6 min.", "r²SCAN DFPT permittivity and Born charges with their ground state (14 atoms, 72 k-points, further k-points of its own for the field's response): 10 s on 16 vCPUs (AMD EPYC).", "phono3py and FourPhonon, phonon Boltzmann transport with three-phonon scattering and randomly sampled four-phonon processes, after a fit of force constants to given forces (14 atoms, 567 three-phonon q-points): 4.1 min on 16 vCPUs (AMD EPYC).", "Together these used 4.4 vCPU-hours."]}}